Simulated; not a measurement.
{"formula": "Ca2YbTaO6", "space_group": "Pc", "property": "magnetic ordering temperature, exchange couplings and magnons", "method": {"name": "r²SCAN fit to collinear orders' energies, with a classical Monte Carlo", "program": "The DFT code and UppASD 6.0.2", "known_error": "Our tests had too few crystals with such spins to give its error."}, "notes": ["These values belong to the calculated collinear order, which may well not be the real one, and another order would have others.", "The couplings are from the energies of collinear orders, with the relaxed crystal held. 17 runs were made, in cells of up to 40 atoms. The k-meshes have 36 to 72 points.", "The Curie–Weiss temperature is much rougher than an ordering temperature, and can have the wrong sign where couplings compete.", "With the same couplings, quantum spins S would have mean-field and Curie–Weiss temperatures (S + 1)/S times as large as these classical ones.", "The remaining notes are on the crystal's structure and ground state.", "r²SCAN binds trivalent Yb too weakly, by about 0.6 eV for each Yb atom beyond its usual error, and divalent YbCl₂ by 0.4, in our tests against measurement. It also puts Yb's filled 4f levels too high, which narrows the gap of a compound of divalent Yb or closes it.", "Beside the open 4f shell of trivalent Ce, Eu or Yb, the gap in r²SCAN usually opens at the 4f levels, and was 4 to 8 times too narrow in our tests on five oxides.", "With spin–orbit coupling a gap in r²SCAN is usually too narrow, so it needn't be nearer the real one than the gap without.", "r²SCAN can choose the wrong magnetic order, or give one to a crystal that really has none."], "caution": "The crystal's structure or ground state is in some doubt; see the notes after the results.", "values": {"curie_temperature_K": null}, "structure": {"cell": {"a": 5.53, "b": 5.804, "c": 9.725, "beta": 123.92}, "sites": [["Ca", "2a", 0, 0.2013, 0], ["Ca", "2a", 0.2331, 0.2548, 0.7469], ["Yb", "2a", 0.4528, 0.3013, 0.4771], ["Ta", "2a", 0.7395, 0.2376, 0.2541], ["O", "2a", 0.0163, 0.4972, 0.8466], ["O", "2a", 0.0975, 0.0584, 0.3224], ["O", "2a", 0.3963, 0.3974, 0.2208], ["O", "2a", 0.5245, 0.0652, 0.679], ["O", "2a", 0.6273, 0.3281, 0.0307], ["O", "2a", 0.8297, 0.1737, 0.4849]], "relaxed_in": "r²SCAN", "starting_structure": "a guess, made by putting other elements into another crystal's structure, and relaxing or resizing it with learned potentials"}, "ground_state": {"method": "r²SCAN", "program": "dft", "energy_above_hull_meV_per_atom": 31, "magnetic_order": "ferromagnetic", "kind_of_order_is_decided_in_this_method": false}, "notes_on_the_results": {"notes": ["Because of the f moments of Yb, none of the figures below is given as a value.", "They are fitted to E = −Σ J e·e over pairs of unit vectors, so a positive J favours parallel spins. There are 7 couplings, out to 8.0 Å, which take in those of longer bonds. The fit has no separate term for one bond within that reach, at 8.02 Å, so its coupling is either missing or taken in by others. The fit misses the energies by 0.00 meV per spin, where those energies span 0.25 meV per spin. The spins are Yb 1.0 μB, by the orders' net moments. Spin–orbit coupling is left out, and the functional describes the f moments of Yb badly, so what follows may be far from the truth.", "The chief couplings in meV, each with the first atom's number of such neighbours: Yb–Yb +0.03 (2 at 5.38 Å), +0.06 (2 at 5.43 Å), +0.05 (2 at 5.53 Å), 0.00 (2 at 5.80 Å), +0.01 (2 at 5.99 Å), +0.01 (2 at 6.04 Å), 0.00 (2 at 8.02 Å).", "All of one atom's couplings add up to: Yb +0.32 meV.", "In the model this order is stable against every small turn, so no spiral, canting or other order lies lower.", "In a classical Monte Carlo (UppASD) it orders at 0.88 K, against 1.2 K in mean field. The Curie–Weiss temperature is +1.2 K for these classical spins.", "Magnons, by UppASD's linear spin-wave theory without anisotropy: their band is 1.0 meV wide, and the stiffness D of ħω = Dq² is 2.7 meV Å², the geometric mean of three principal values that run from 1.2 to 5.3. That is an exchange stiffness A of 0.01 pJ/m.", "The remaining notes are on the crystal's structure and ground state.", "The magnetic order is undecided, since the lowest states are too close to rank with confidence."]}, "run_times": {"this_property": ["r²SCAN single point, 17 runs (spin-polarised): from 35 s (20 atoms, 72 k-points) to 2.4 min (40 atoms, 36 k-points) on 16 vCPUs (Intel Xeon), summing to 20 min.", "UppASD, classical Heisenberg Monte Carlo temperature scan with the model's ground state and spin waves (2 spins and 14 couplings per cell, supercells of some thousands of spins): 23 s on 16 vCPUs (AMD EPYC).", "Together these used 5.4 vCPU-hours."]}}